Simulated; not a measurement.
{"formula": "NiPSe", "space_group": "P2_13", "property": "band gap", "method": {"name": "HSE06, without phonons or spin–orbit coupling", "program": "dft", "known_error": "In our tests HSE06 closed several narrow gaps, of up to 0.3 eV, and an optical one of 0.75 eV. A zero can also be false where the real crystal has a lower symmetry."}, "notes": ["The calculation keeps the crystal's symmetry, so it could miss a gap that needs orbitals or charges to order, or atoms to pair."], "structure": {"cell": {"a": 5.698}, "sites": [["Ni", "4a", 0.0145, 0.0145, 0.0145], ["P", "4a", 0.6163, 0.6163, 0.6163], ["Se", "4a", 0.3818, 0.3818, 0.3818]], "relaxed_in": "r²SCAN", "starting_structure": "a calculated one from the Alexandria database"}, "values": {"band_gap_eV": 0.0}, "ground_state": {"method": "r²SCAN", "program": "dft", "energy_above_hull_meV_per_atom": 60, "band_gap_eV": 0.0, "magnetic_order": "none"}, "notes_on_the_results": {"notes": ["The remaining notes are on the crystal's structure and ground state.", "Another structure of this formula, one built by analogy with a form of PdPSe, in space group Pbcn, lies 31 meV per atom below the crystal."]}, "run_times": {"this_property": ["HSE06 single point with band energies (12 atoms, 5×5×5 k-mesh, bands at 5 k-points): 76 s on 16 vCPUs (Intel Xeon).", "HSE06 single point (12 atoms, 5×5×5 k-mesh): 44 s on 16 vCPUs (Intel Xeon).", "Together these used 32 vCPU-minutes."]}}